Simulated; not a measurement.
{"formula": "Rb3AsBr6", "space_group": "P2_1/c", "property": "electric field gradients and quadrupole couplings", "method": {"name": "r²SCAN+rVV10", "program": "dft", "known_error": "In our tests on 74 crystals, 83 quadrupole couplings of various elements lay typically 10% from the measured ones, and within 25% four times in five, though small ones can be far off."}, "notes": ["The gradients are for atoms at rest. Vzz is the tensor's principal value of largest size. A coupling is the size of eQVzz/h, for the isotope's tabulated quadrupole moment Q (Stone, IAEA, INDC(NDS)-0833, 2021). A site's number counts its element's sites in the structure's order.", "The remaining notes are on the crystal's structure and ground state.", "The gap of a halide in r²SCAN+rVV10 is typically 25 to 35% too narrow, by our tests."], "caution": "The crystal's structure or ground state is in some doubt; see the notes after the results.", "structure": {"cell": {"a": 7.607, "b": 8.425, "c": 13.651, "beta": 124.4}, "sites": [["Rb", "2a", 0, 0, 0], ["Rb", "4e", 0.2916, 0.0902, 0.7544], ["As", "2d", 0.5, 0, 0.5], ["Br", "4e", 0.165, 0.0336, 0.2784], ["Br", "4e", 0.2572, 0.6589, 0.0499], ["Br", "4e", 0.4083, 0.2245, 0.0584]], "relaxed_in": "r²SCAN+rVV10", "starting_structure": "a calculated one from the Alexandria database"}, "values": {"sites": {"Rb1": {"Vzz_1e21_V_per_m2": 1.52, "asymmetry": 0.16, "isotope": "87Rb", "quadrupole_coupling_size_MHz": 4.9, "highest_NQR_line_MHz": 2.46}, "Rb2": {"Vzz_1e21_V_per_m2": -2.31, "asymmetry": 0.61, "isotope": "87Rb", "quadrupole_coupling_size_MHz": 7.45, "highest_NQR_line_MHz": 3.95}, "As": {"Vzz_1e21_V_per_m2": 1.06, "asymmetry": 0.14, "isotope": "75As", "quadrupole_coupling_size_MHz": 7.99, "highest_NQR_line_MHz": 4.01}, "Br1": {"Vzz_1e21_V_per_m2": 29.7, "asymmetry": 0.1, "Vzz_axis": "towards a neighbouring As", "isotope": "79Br", "quadrupole_coupling_size_MHz": 222, "highest_NQR_line_MHz": 111}, "Br2": {"Vzz_1e21_V_per_m2": 29.3, "asymmetry": 0.04, "Vzz_axis": "towards a neighbouring As", "isotope": "79Br", "quadrupole_coupling_size_MHz": 219, "highest_NQR_line_MHz": 110}, "Br3": {"Vzz_1e21_V_per_m2": 30.2, "asymmetry": 0.13, "Vzz_axis": "towards a neighbouring As", "isotope": "79Br", "quadrupole_coupling_size_MHz": 225, "highest_NQR_line_MHz": 113}}}, "ground_state": {"method": "r²SCAN+rVV10", "program": "dft", "energy_above_hull_meV_per_atom": 43, "magnetic_order": "none"}, "notes_on_the_results": {"notes": ["By Löwdin's projections, Br1's p orbital along the axis of Vzz holds 1.63 electrons, and the two across it 1.95 each on average; Br2's p orbital along the axis of Vzz holds 1.63 electrons, and the two across it 1.94 each on average; Br3's p orbital along the axis of Vzz holds 1.64 electrons, and the two across it 1.95 each on average. These counts move charge from anions to cations, so they compare only between sites with like neighbours, and to about 0.03 electron. In our tests such counts followed large changes of a gradient, but not always those of about 10%.", "The remaining notes are on the crystal's structure and ground state.", "Learned potentials relaxed some other structures of this formula and put them higher, and DFT didn't calculate them, so one may still be lower."]}, "run_times": {"this_property": ["r²SCAN+rVV10 single point with electric field gradients (20 atoms, 60 k-points): 18 s on 16 vCPUs (Intel Xeon).", "r²SCAN+rVV10 single point (20 atoms, 60 k-points): 26 s on 16 vCPUs (Intel Xeon).", "Together these used 12 vCPU-minutes."]}}